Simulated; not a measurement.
{"material": "amorphous Sc₂O₃", "defect": "Sn in place of Sc", "method": "These results are calculated by density functional theory, in the hybrid HSE06 unless a key names another functional. The film is modelled by 6 periodic cells, with no surface, which were chosen from 11 for a low energy and a wide gap. First the learned potential PET-MAD-S 1.6 quenched them from the melt at about 300 K/ps, with springs to keep hot anions from pairing. r²SCAN then aged each by keeping whichever of over 100 local disturbances lowered it, and r²SCAN+rVV10 relaxed it to zero stress. Plain r²SCAN then relaxed its atoms once more. Each site is a random Sc atom of a cell. The film only relaxes about the defect, and isn't melted or annealed with it, so an impurity that was there during growth may be bonded otherwise. Our plane-wave PAW DFT code relaxed each charge at fixed volume and spin, first in r²SCAN (500 eV) from distorted starts and from the neighbouring charges' structures, and then in HSE06 (450 eV) from the best of those, at Γ. Spin–orbit coupling and zero-point motion are left out. Charged cells have Kumagai and Oba's correction, and vertical levels that of Gake et al., both in our own code, with the film's dielectric constants from perturbation theory in r²SCAN, at Γ in one to three of its cells.", "known_error": "In our tests, mostly on vacancies, H and main-group guests in oxides and nitrides, a site's thermodynamic level in HSE06 moved by 0.05 eV in VASP at the same structures (root mean square), by 0.2 in a cell four times as large, and by 0.2 with 60% more starts, which moved a mean of six sites by 0.1. Most hardly moved, and a few by 1 eV or more. Those starts moved HSE06's vertical levels by 0.4 eV, and formation energies in both HSE06 and r²SCAN by 0.2, apart from two sites in Si₃N₄. Where we compared them, HSE06's gaps of such cells lay from about 1.5 eV under measured ones (SiO₂ and AlN) to about 1 over (Nb₂O₅), so whether a level near an edge is in a real film's gap isn't settled.", "check_against_measurements": "In HSE06, eleven vertical levels in amorphous oxides were 0.9 eV from measured absorption, photoemission and detrapping energies (root mean square), which misses our bar of 0.6, though an absorption also has the attraction that these leave out. The error in a change was 1.2 eV, against 2.1 for predicting none. HSE06's thermodynamic levels in two silicate glasses failed against redox potentials in melts: under 80% of pairs were in order, and changes were worse than predicting none. A melt compensates each charge and these cells don't, and the errors follow the defect's charge, by about 1 eV for each unit.", "definitions": "A level is the Fermi level at which two relaxed charges are equal in energy, whatever barrier lies between them. A vertical level keeps the atoms of its first charge, and has no attraction between electron and hole. Each method's edges are its own highest filled and lowest empty levels of the same cell with nothing added. They can be tail states, and they and the film's own traps can lie on the miscoordinated atoms that a fast quench leaves. U is the level at which a charge gains an electron less that at which it loses one. It is given only at sites where every carrier is on or beside the defect, and the spin on the Sn changes in both steps with no bond between anions made or broken, so its mean needn't be the difference of the mean levels. A carrier counts as spread if under about half of it lies in a sphere of 15 atoms' volume. So small a cell can't hold a shallow, hydrogen-like state. A state with no unpaired electron is spin-restricted. Each method has its own state of each charge, which is the lowest that it found, except that one with a spread carrier has to be 0.7 eV lower to count, and one with a carrier trapped elsewhere 0.5 eV. Charges that weren't tried can be lower, as the film itself can trap further carriers. A bond is any contact within 0.45 Å of the covalent radii's sum that no third atom bridges at over 80°. Formation energies have the Fermi level at the method's own valence edge, and exchange atoms with grey Sn and hcp Sc. They leave out what the glass itself gained, where undoing the defect shows a gain. If the Sn held all the change, its formal valence would be the charge plus 3. An atom's spin or share is that in its Voronoi cell.", "charges_tried": ["+1", "0", "−1"], "site": "4 of 6", "place_angstrom": [5.64, 3.76, 4.16], "bonds_of_the_Sc_that_was_there_in_r2scan": "O at 2.03, O at 2.04, O at 2.06, O at 2.07, O at 2.11, O at 2.52 Å", "the_host_cells_atoms_by_number_of_bonds_in_r2scan": {"O": {"3": 13, "4": 43, "5": 7}, "Sc": {"5": 8, "6": 32, "7": 2}}, "structure_before_relaxing_made_from_the_r2scan_host": {"lattice_angstrom": [[11.027, -0.122, -0.189], [-0.12, 10.62, 0.17], [-0.19, 0.171, 10.776]], "positions_angstrom": {"O1": [2.89, 3.08, 10.77], "O2": [1.71, 7.63, 6.31], "O3": [9.1, 9.19, 2.52], "O4": [2.95, 7.36, 9.34], "O5": [10.65, 0.15, 7.75], "O6": [8.34, 1.77, 1.38], "O7": [5.42, 10.42, 2.35], "O8": [5.38, 1.63, 0.07], "O9": [8.6, 3.64, 9.01], "O10": [4.48, 5.34, 0.27], "O11": [9.45, 4.36, 0.92], "O12": [4.14, 10.11, 10.25], "O13": [6.62, 3.95, 1.01], "O14": [6.63, 7.41, 5.62], "O15": [5.94, 8.07, 9.3], "O16": [0.76, 5.6, 4.47], "O17": [7.19, 2.51, 3.78], "O18": [2.58, 1.16, 2.16], "O19": [5.64, 10.41, 7.6], "O20": [5.43, 2.51, 8.28], "O21": [4.78, 2.36, 5.37], "O22": [0.58, 3.05, 1.67], "O23": [3.97, 7.84, 4.57], "O24": [7.42, 6.65, 0.58], "O25": [2.36, 10.09, 7.26], "O26": [10.72, 2.45, 6.21], "O27": [9.4, 1.03, 9.89], "O28": [2.3, 2.55, 6.88], "O29": [0.96, 5.65, 10.34], "O30": [1.84, 0.39, 9.85], "O31": [2.12, 5.39, 2.17], "O32": [0.4, 8.61, 9.09], "O33": [4.26, 7.55, 1.46], "O34": [9.73, 8.74, -0.01], "O35": [9.16, 7.34, 4.22], "O36": [3.1, 5.13, 5.84], "O37": [6.96, 10.06, 10.73], "O38": [10.52, 9.24, 5.62], "O39": [3.54, 4.68, 8.58], "O40": [1.35, 8.22, 3.77], "O41": [11.09, 0.06, 1.25], "O42": [9.83, 6.76, 6.66], "O43": [10.41, 6.72, 1.72], "O44": [6.25, 4.98, 9.05], "O45": [6.51, 7.95, 2.59], "O46": [0.88, 5.03, 7.56], "O47": [1.72, 0.42, 4.64], "O48": [4.54, 7.12, 7.3], "O49": [4.6, 2.7, 2.71], "O50": [0.0, 3.03, 9.31], "O51": [5.93, 4.58, 6.08], "O52": [9.88, 0.93, 3.95], "O53": [4.34, 10.42, 4.97], "O54": [9.8, 3.81, 3.63], "O55": [8.12, 8.81, 7.96], "O56": [1.45, 8.19, 0.75], "O57": [7.37, 5.39, 3.35], "O58": [1.94, 3.0, 3.96], "O59": [8.65, 4.44, 6.41], "O60": [4.61, 5.44, 3.57], "O61": [9.11, 6.43, 9.35], "O62": [7.87, 1.87, 6.7], "O63": [7.07, 10.08, 5.03], "Sc64": [2.46, 9.35, 9.08], "Sc65": [-0.14, 10.44, 10.15], "Sc66": [5.54, 8.98, 0.95], "Sc67": [8.99, 9.73, 4.45], "Sc68": [4.95, 6.31, 5.55], "Sc69": [5.68, 6.03, 1.89], "Sc70": [2.48, 6.34, 7.51], "Sc71": [3.37, 0.88, 0.34], "Sc72": [2.7, 3.39, 2.0], "Sc73": [1.22, 3.93, 5.71], "Sc74": [6.25, 1.68, 1.88], "Sc75": [0.05, 4.94, 2.54], "Sc76": [2.6, 6.38, 3.9], "Sc77": [10.13, 2.63, 0.06], "Sc78": [8.93, -0.09, 0.85], "Sc79": [6.15, 0.87, 5.85], "Sc80": [5.58, 9.08, 4.0], "Sc81": [7.86, 8.22, 9.87], "Sc82": [9.63, 1.86, 7.99], "Sc83": [1.66, 4.04, 9.36], "Sc84": [8.2, 3.71, 2.39], "Sc85": [0.03, 7.37, 5.23], "Sc86": [7.08, 3.67, 7.59], "Sc87": [2.77, 6.6, 0.54], "Sc88": [10.04, 8.7, 7.46], "Sc89": [0.25, 8.77, 2.19], "Sc90": [6.23, 8.53, 7.34], "Sc91": [-0.27, 7.25, 10.59], "Sc92": [9.09, 2.5, 4.99], "Sc93": [2.58, 9.24, 5.36], "Sc94": [3.46, 1.41, 4.06], "Sc95": [4.05, 3.46, 6.97], "Sc96": [4.89, 3.71, 10.18], "Sc97": [5.78, 0.57, 9.27], "Sc98": [9.92, 5.15, 7.85], "Sc99": [8.43, 7.24, 2.36], "Sc100": [8.11, 6.07, 5.29], "Sc101": [7.8, 5.11, 10.37], "Sc102": [4.82, 6.47, 9.22], "Sc103": [1.11, 0.87, 6.58], "Sc104": [0.62, 1.41, 3.02], "Sn105": [5.64, 3.76, 4.16]}}, "gap_in_hse06_ev": 5.51, "gap_in_r2scan_ev": 4.25, "levels": [{"charges": "+1/0", "above_valence_edge_in_hse06_ev": 4.37, "below_conduction_edge_in_hse06_ev": 1.15, "above_valence_edge_in_r2scan_ev": 3.54}, {"charges": "0/−1", "above_valence_edge_in_hse06_ev": 3.51, "below_conduction_edge_in_hse06_ev": 2.0, "above_valence_edge_in_r2scan_ev": 2.73}, {"charges": "+1/−1", "above_valence_edge_in_hse06_ev": 3.94, "below_conduction_edge_in_hse06_ev": 1.57, "above_valence_edge_in_r2scan_ev": 3.13}], "vertical_levels": [{"from_charge": "0", "to_charge": "+1", "above_valence_edge_in_hse06_ev": 2.59, "below_conduction_edge_in_hse06_ev": 2.92}, {"from_charge": "0", "to_charge": "−1", "above_valence_edge_in_hse06_ev": 4.89, "below_conduction_edge_in_hse06_ev": 0.63}, {"from_charge": "−1", "to_charge": "0", "above_valence_edge_in_hse06_ev": 2.0, "below_conduction_edge_in_hse06_ev": 3.51}], "u_by_charge_in_hse06_ev": {"0": -0.86}, "states_in_hse06": [{"charge": "+1", "unpaired_electrons": 0, "lowest_of_the_charges_tried_at_fermi_levels": "below 3.94 eV", "formation_energy_in_r2scan_ev": 3.4, "correction_included_in_hse06_ev": 0.13, "bonds_of_the_added_Sn": "O at 2.04, O at 2.04, O at 2.06, O at 2.06, O at 2.09, O at 2.14 Å", "unpaired_electrons_tried_in_either_method": [0], "starts": {"HSE06": 1, "r²SCAN": 7}, "largest_force_ev_per_angstrom": 0.01, "relaxed_positions_of_atoms_that_moved_over_0.15_angstrom": {"O35": [9.22, 6.94, 4.02], "O38": [10.37, 9.17, 5.52], "O52": [9.93, 1.09, 3.97], "O57": [7.13, 5.16, 3.42], "Sc67": [8.97, 9.97, 4.42], "Sc92": [9.12, 2.63, 5.06], "Sc99": [8.5, 7.35, 2.26]}}, {"charge": "0", "unpaired_electrons": 1, "carriers": "on or beside the defect", "formation_energy_in_r2scan_ev": 6.93, "bonds_of_the_added_Sn": "O at 2.06, O at 2.09, O at 2.13, O at 2.15, O at 2.23 Å", "atoms_with_most_spin": [{"atom": "Sn105", "spin": 0.36}, {"atom": "O17", "spin": 0.17, "from_the_added_atom_angstrom": 2.1, "bonds": "Sn at 2.15, Sc at 2.19, Sc at 2.24, Sc at 2.26, Sc at 2.73 Å"}, {"atom": "O60", "spin": 0.13, "from_the_added_atom_angstrom": 2.1, "bonds": "Sc at 2.12, Sn at 2.13, Sc at 2.20, Sc at 2.25 Å"}], "unpaired_electrons_tried_in_either_method": [1], "starts": {"HSE06": 1, "r²SCAN": 12}, "largest_force_ev_per_angstrom": 0.024, "relaxed_positions_of_atoms_that_moved_over_0.15_angstrom": {"O17": [7.23, 2.33, 3.78], "O51": [5.76, 4.53, 6.26], "O57": [7.61, 5.57, 3.21]}}, {"charge": "−1", "unpaired_electrons": 0, "carriers": "on or beside the defect", "lowest_of_the_charges_tried_at_fermi_levels": "above 3.94 eV", "formation_energy_in_r2scan_ev": 9.66, "correction_included_in_hse06_ev": 0.02, "bonds_of_the_added_Sn": "O at 2.09, O at 2.16, O at 2.21, O at 2.33, O at 2.40, Sc at 2.97 Å", "unpaired_electrons_tried_in_either_method": [0, 2], "starts": {"HSE06": 2, "r²SCAN": 19}, "largest_force_ev_per_angstrom": 0.027, "relaxed_positions_of_atoms_that_moved_over_0.15_angstrom": {"O7": [5.3, 10.34, 2.28], "O14": [6.69, 7.12, 5.68], "O17": [7.18, 1.73, 3.91], "O35": [9.2, 7.49, 4.18], "O51": [5.68, 4.49, 6.37], "O57": [7.66, 5.65, 3.07], "O63": [7.0, 9.72, 5.17], "Sc74": [6.23, 1.52, 1.95], "Sc79": [6.23, 0.81, 5.69], "Sc90": [6.32, 8.55, 7.19], "Sc100": [8.22, 6.03, 5.12], "Sn105": [5.79, 3.67, 4.19]}}]}